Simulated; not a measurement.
{"property": "migration barrier of a dopant or an impurity", "host": "SnO2", "host_structure": "rutile", "guest": "Ti", "defect": "interstitial Ti", "charge": 3, "unpaired_electrons": 1, "choice_of_charge": "A rough first look in r²SCAN tried the charges +4, +3 and +2, and set aside +2, for which it had no lowest form that held its carriers. This one was taken as the lowest of the rest over part of the gap. It needn't be the stable one at a given Fermi level.", "definition": "The highest point of the lowest path that was found on which the guest can travel without end in at least one direction, counted from the defect's lowest form (a form is a relaxed local minimum), at a fixed charge and spin. As for diffusion in equilibrium, the path needn't pass through that form, though a guest that starts there has to get out of it first. The guest may take a host atom's site while that atom stays beside it (within 3.3 Å for the lowest form, unless the path has a lower one, and about 4.7 Å on the way, or 0.3 Å more in the larger cell). It leaves out the energy to form the defect, and any trapping at others.", "method": "Plane-wave PAW DFT in our DFT code, on the host's r²SCAN lattice, with the supercell fixed and all atoms free. Forms were relaxed from many starts and joined by climbing-image elastic bands, in r²SCAN at 420 eV, in 72 sites with one mean-value k-point. The search then went on from its low forms and hops in 270 sites with one mean-value k-point. In all it took 108 relaxations and 65 bands in r²SCAN. r²SCAN's barrier is from single points on the deciding structures, at 520 eV with 2×2×2 k-points. HSE06's adds to each of those the change from r²SCAN to HSE06 in the 72-site cell, where both relaxed the forms and the bands. HSE06 had no search of its own. The number of unpaired electrons was held, and a path on which it changes could be lower. A charged cell has a uniform background, and no correction, which would nearly cancel in a barrier. There is no zero-point, thermal, spin–orbit or added dispersion term.", "known_errors": "Against measured barriers of interstitials, r²SCAN missed 13 in covalent semiconductors, mostly silicon, by 0.11 eV on average (at worst 0.75 too low); 5 of H, Li and He in TiO₂, SnO₂ and In₂O₃ by 0.42 eV on average (at worst 1.15 too low); and 10 loosely measured ones, most in nitrides, by 0.43 eV on average (at worst 1.15 too low). HSE06 did about as well. None was of a halogen or in HfO₂, ZrO₂ or Al₂O₃, and a measured barrier can include trapping or be along a harder direction. The search can miss a lower form or path. A second one, with other random starts and twice the effort, moved 3 of 97 barriers by over 0.1 eV. VASP, on the same structures, came within 0.02 eV of 18 r²SCAN barriers of closed-shell defects in hosts with a gap, on average, and 0.11 at worst.", "doubts": ["Some of these results are doubtful; see the notes after them."], "migration_barrier_eV": {"r2SCAN": 0.62, "HSE06": 0.95}, "r2SCAN_barrier_is_for_travel": "along [0 0 1]", "directions": {"about": "These are r²SCAN's as relaxed, and those by extent count from form A. Directions and planes are in the conventional cell, and stand for their equivalents, which together may span more dimensions than one path does. All but the lowest had a lighter search, and so are upper bounds.", "r2SCAN_barriers_by_extent_of_travel_eV": {"along [0 0 1]": 0.62, "in all three dimensions": 1.33}}, "path": {"about": "Structures and energies here are r²SCAN's as relaxed, before the final single points, and energies count from form A. A letter stands for all of a form's copies by symmetry, and a hop may be taken either way. Up to five of the lowest forms are listed, with those on the path. Other atoms than those named may lie well off their sites.", "forms": {"A": {"r2SCAN_energy_eV": 0.0, "is": "Ti between the sites. Nearest to the guest are 6 O at 1.91 to 2.08 Å."}, "B": {"r2SCAN_energy_eV": 0.06, "is": "Ti between the sites. Nearest to the guest are 4 O at 1.82 to 1.98 Å."}, "C": {"r2SCAN_energy_eV": 0.25, "is": "Ti 0.5 Å from a site of Sn, with a displaced Sn atom 2.8 Å from it. Nearest to the guest are 3 O at 1.78 to 1.83 Å and 2 O at 2.23 Å."}, "D": {"r2SCAN_energy_eV": 0.65, "is": "Ti 0.4 Å from a site of Sn, with a displaced Sn atom 3.1 Å from it. Nearest to the guest are 4 O at 1.82 to 1.99 Å and 1 O at 2.24 Å."}, "E": {"r2SCAN_energy_eV": 0.91, "is": "Ti 0.3 Å from a site of Sn, with a displaced Sn atom 3.1 Å from it. Nearest to the guest are 5 O at 1.82 to 2.09 Å."}}, "hops": [{"hop": 1, "between": ["A", "A"], "largest_moves": "Ti by 1.6 Å", "r2SCAN_energies_along_it_eV": [0.0, 0.31, 0.62, 0.34, 0.0], "is_the_highest": true, "its_moments_or_occupations_change_on_the_way": true}], "a_sequence_of_hops_that_repeats": [1], "at_the_highest_saddle": "Nearest to the guest are 4 O at 1.84 Å."}, "r2SCAN_as_relaxed_by_sites_in_the_supercell_eV": {"72": 0.82, "270": 0.62, "72, for the larger cell's form and saddle": 0.81}, "structures": {"about": "The cells are the host's r²SCAN ones. The atoms are those within 4.5 Å of the guest, in Å from it, as r²SCAN relaxed them. The saddle needn't lie beside the lowest form.", "space_group": "P4_2/mnm (136)", "conventional_cell_ang": [[4.76, 0.0, 0.0], [0.0, 4.76, 0.0], [0.0, 0.0, 3.2]], "supercell_ang": [[14.28, 0.0, 0.0], [0.0, 14.28, 0.0], [0.0, 0.0, 16.002]], "lowest_form": ["Ti 0.00 0.00 0.00", "O -1.03 -1.61 0.00", "O 1.03 1.61 0.00", "O -1.29 0.80 1.42", "O -1.29 0.80 -1.42", "O 1.29 -0.80 1.42", "O 1.29 -0.80 -1.43", "Sn -2.72 -0.05 0.00", "Sn 2.72 0.05 0.00", "Sn 0.01 -2.57 1.65", "Sn 0.01 -2.57 -1.65", "Sn -0.01 2.57 1.65", "Sn -0.01 2.57 -1.65", "O 0.95 -3.33 0.00", "O -0.95 3.32 0.00", "O 0.90 1.49 3.15", "O -0.90 -1.48 3.15", "O -0.90 -1.48 -3.16", "O 0.90 1.49 -3.16", "O -3.33 -0.94 1.66", "O 3.33 0.94 1.66", "O -3.33 -0.94 -1.66", "O 3.33 0.94 -1.66", "Sn 2.34 0.01 3.21", "Sn -2.34 -0.01 3.21", "Sn 2.34 0.01 -3.21", "Sn -2.34 -0.01 -3.21", "O -3.87 1.53 0.00", "O 3.87 -1.53 0.00", "O -1.48 -3.91 1.60", "O -1.48 -3.91 -1.60", "O 1.48 3.91 1.60", "O 1.48 3.91 -1.60"], "highest_saddle": ["Ti 0.00 0.00 0.00", "O -0.91 -1.43 -0.72", "O 0.91 1.42 -0.72", "O -1.42 0.91 0.72", "O 1.43 -0.91 0.72", "O -1.41 0.83 -2.24", "O 1.42 -0.84 -2.24", "O 0.83 1.41 2.24", "O -0.83 -1.42 2.25", "Sn -2.75 -0.03 -0.87", "Sn -0.03 2.75 0.88", "Sn 2.75 0.03 -0.87", "Sn 0.03 -2.75 0.88", "Sn -0.04 2.43 -2.44", "Sn 0.05 -2.44 -2.44", "Sn -2.43 -0.05 2.44", "Sn 2.44 0.04 2.44", "O -0.94 3.32 -0.81", "O -3.32 -0.94 0.81", "O 0.94 -3.32 -0.81", "O 3.32 0.94 0.81", "O -3.33 -0.99 -2.48", "O 3.33 0.99 -2.48", "O -0.99 3.33 2.49", "O 0.99 -3.33 2.49", "O -3.91 1.53 -0.80", "O 1.53 3.91 0.80", "O -1.53 -3.91 0.80", "O 3.92 -1.53 -0.80", "O -0.88 -1.44 -3.97", "O 0.88 1.44 -3.97", "O -1.44 0.88 3.97", "O 1.44 -0.88 3.97"]}, "notes_on_the_results": {"doubts": ["At the lowest form or the saddle a carrier is only weakly bound, and spreads over much of the supercell."]}, "warnings_in_any_run_including_those_set_aside": {"cutoff_below_recommended": "The cutoff of 420 eV is below the recommended 500 eV.", "lost_moment": "An atom or the cell lost its initial magnetic moment.", "changed_orbitals": "An atom's p, d or f electrons moved to other orbitals or atoms between two SCF runs.", "changed_spin": "The magnetic moment of an atom or the cell changed by 0.1 Bohr magnetons between two SCF runs.", "neb_electronic_states": "The barrier may be based on energies from two different electronic states.", "neb_end_point": "The last end point is at least 0.129 eV higher than another geometry on the same side of the energy maximum, so the barrier from this end point is underestimated.", "gap_may_close": "The band gap may be spurious or overestimated because this calculation uses exact exchange with too few k-points."}, "run_times": ["a first look at one charge, with several r²SCAN relaxations side by side, in our DFT code (73 atoms): 421 s on 16 vCPUs (AMD EPYC).", "a stretch of the search, which is many r²SCAN relaxations and elastic bands, in our DFT code, 3 runs (73 atoms): 2,189 to 6,462 s each on 16 vCPUs (AMD EPYC).", "r²SCAN single point, in our DFT code, 2 runs (73 atoms): 16 to 23 s each on 16 vCPUs (AMD EPYC).", "a stretch of the search, which is many r²SCAN relaxations and elastic bands, in our DFT code, 2 runs (271 atoms): 3,152 to 6,392 s each on 32 vCPUs (AMD EPYC).", "r²SCAN single point, at the higher cutoff and on the finer mesh, in our DFT code, 3 runs (271 atoms): 690 to 897 s each on 16 vCPUs (AMD EPYC).", "relaxations in r²SCAN and then in HSE06, in our DFT code, 2 runs (73 atoms): 198 to 264 s each on 16 vCPUs (AMD EPYC).", "elastic bands in r²SCAN and then in HSE06, with their ends' relaxations, in our DFT code (73 atoms): 1,138 s on 16 vCPUs (AMD EPYC).", "HSE06 single point, in our DFT code (73 atoms): 81 s on 16 vCPUs (AMD EPYC)."]}